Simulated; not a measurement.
{"formula": "CoRu3", "space_group": "Pmmn", "property": "magnetic ground state among collinear orders", "method": {"name": "r²SCAN", "program": "dft", "known_error": "On metals of V to Ni other than oxides and halides in our tests, it told rightly whether a magnet has a net moment or is an antiferromagnet in 82 of 96, made strong magnets' net moments 14% too large on average, and gave moments to 13 of 22 that have no magnetic order. Its competing phases and elements may have used one too. Put on one zero, their energies agreed within 0.13 meV per atom in nine of ten, but about one magnetic run in fifty ended in another state."}, "notes": ["The moments are spins alone, and a site's is that within a sphere whose radius is about 0.4 of its atom's shortest bond.", "A label such as Ru2 counts that element's sites, in the structure's order.", "r²SCAN puts the magnetic metals Cr, Fe and Co too low in energy beside many of their compounds, so one that has been made can seem unstable, most of all where that element is among its competing phases.", "r²SCAN can give a metal moments that are too large, or that the real one lacks, and can choose the wrong order."], "caution": "Some of these results are doubtful; see the notes after them.", "values": {"magnetic_order": "antiferromagnetic", "kind_of_order_is_decided_in_this_method": true, "net_moment_μB_per_formula_unit": 0.0, "site_moments_μB": {"Co": [1.49, -1.49], "Ru2": [0.08, -0.08]}, "list_of_orders": [{"order": "the ground state's order (spins opposed in half of the Co–Co pairs at 3.70 Å, all at 4.19 Å, half at 4.59 Å, none at 4.62 Å and all at 5.30 Å)", "energy_meV_per_magnetic_atom": -32}, {"order": "spins opposed in half of the Co–Co pairs at 3.70 Å, half at 4.19 Å, half at 4.59 Å, none at 4.62 Å and all at 5.30 Å", "energy_meV_per_magnetic_atom": -30}, {"order": "spins opposed in half of the Co–Co pairs at 3.70 Å, none at 4.19 Å, half at 4.59 Å, all at 4.62 Å and all at 5.30 Å", "energy_meV_per_magnetic_atom": -30}, {"order": "spins opposed in half of the Co–Co pairs at 3.70 Å, none at 4.19 Å, half at 4.59 Å, none at 4.62 Å and all at 5.30 Å", "energy_meV_per_magnetic_atom": -24}, {"order": "spins opposed in all of the Co–Co pairs at 3.70 Å, none at 4.19 Å, none at 4.59 Å, all at 4.62 Å and none at 5.30 Å", "energy_meV_per_magnetic_atom": -16.6}, {"order": "parallel spins", "energy_meV_per_magnetic_atom": 0}]}, "structure": {"origin_choice": 2, "cell": {"a": 4.189, "b": 5.3, "c": 4.617}, "sites": [["Co", "2a", 0.25, 0.25, 0.1615], ["Ru", "2b", 0.25, 0.75, 0.1577], ["Ru", "4e", 0.25, 0.5028, 0.6694]], "relaxed_in": "r²SCAN", "starting_structure": "a calculated one from the Alexandria database"}, "ground_state": {"method": "r²SCAN", "program": "dft", "energy_above_hull_meV_per_atom": 123}, "notes_on_the_results": {"notes": ["By their coarse meshes of k-points, the list's energies can be several meV off.", "Spins are opposed in half of the Co–Co pairs at 3.69 Å and in all at 4.19 Å. The spins form alternating (110) layers, 3.3 Å apart.", "This is the lowest state found from 12 collinear starts. The list's distances and energies, per Co, are from rougher runs with fewer k-points, on the structure relaxed from parallel spins. With the two compared states relaxed and with the full k-points, this state lies 33 meV per Co below parallel spins. The list leaves out further states, from −12.2 up."]}}